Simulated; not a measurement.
{"series": "Ions by the loss of Br from SnMeₙBr, in the gas", "what_changes": "the number of Me ligands, n", "about": "These values are gathered from the members' own records, and the series may have further members that aren't given here. A pair of members is compared in the methods that have both. The methods disagree on it if two put it in opposite orders, each by more than any stated margin, and it's otherwise too close to tell if one is within that margin. Signs are counted likewise. A percentage is null where the mean size is within the margin. Agreement between methods doesn't show that they're right.", "quantities": [{"quantity": "the threshold at 0 K of dissociative attachment, with the electron on what is lost, in eV", "methods_and_checks": ["A threshold is the least energy that an electron has to bring for the parts at rest, with no barrier or resonance calculated, and a negative one means that the step gives out energy. Single points in PySCF, in a triple-zeta basis with diffuse functions (quadruple zeta for CCSD(T)), on ωB97X-D3(BJ) structures, with a shared spin–orbit shift and, unless the value is vertical, zero-point energy. A member may never have been made. Each ion has the lowest form that any start reached. Other isomers weren't searched for, and may lie lower. Thresholds of attachment aren't checked against measurements."], "members": [{"member": "e⁻ + SnBr → Sn + Br⁻", "note": "One determinant may give only part of the spin–orbit lowering of the free Sn, so thresholds that produce it may be too high.", "ωB97M-V": 0.05, "PBE0-D3(BJ)": 0.14, "r²SCAN-D4": 0.15, "B2GP-PLYP-D3(BJ)": 0.15, "CCSD(T)": 0.02}, {"member": "e⁻ + SnMeBr → SnMe + Br⁻", "ωB97M-V": 0.13, "PBE0-D3(BJ)": 0.2, "r²SCAN-D4": 0.18, "B2GP-PLYP-D3(BJ)": 0.23, "CCSD(T)": 0.15}, {"member": "e⁻ + SnMe2Br → SnMe2 + Br⁻", "ωB97M-V": -0.84, "PBE0-D3(BJ)": -0.7, "r²SCAN-D4": -0.65, "B2GP-PLYP-D3(BJ)": -0.8, "CCSD(T)": -0.88}, {"member": "e⁻ + SnMe3Br → SnMe3 + Br⁻", "ωB97M-V": 0.42, "PBE0-D3(BJ)": 0.44, "r²SCAN-D4": 0.36, "B2GP-PLYP-D3(BJ)": 0.48, "CCSD(T)": 0.45}], "agreement": {"margin": 0.05, "all methods": {"on_each_member's_sign": {"agree": 3, "disagree": 0, "too_close_to_tell": 1}, "on_each_pair's_order": {"agree": 5, "disagree": 0, "too_close_to_tell": 1}}, "PBE0-D3(BJ) against ωB97M-V": {"on_each_member's_sign": {"agree": 3, "disagree": 0, "too_close_to_tell": 1}, "on_each_pair's_order": {"agree": 6, "disagree": 0}, "mean_difference": 0.08, "mean_absolute_difference_as_percent_of_the_mean_size": 22.2, "mean_absolute_difference_in_changes_between_members_as_percent_of_their_mean_size": 9.8}, "r²SCAN-D4 against ωB97M-V": {"on_each_member's_sign": {"agree": 3, "disagree": 0, "too_close_to_tell": 1}, "on_each_pair's_order": {"agree": 5, "disagree": 0, "too_close_to_tell": 1}, "mean_difference": 0.07, "mean_absolute_difference_as_percent_of_the_mean_size": 27.8, "mean_absolute_difference_in_changes_between_members_as_percent_of_their_mean_size": 20.7}, "B2GP-PLYP-D3(BJ) against ωB97M-V": {"on_each_member's_sign": {"agree": 3, "disagree": 0, "too_close_to_tell": 1}, "on_each_pair's_order": {"agree": 6, "disagree": 0}, "mean_difference": 0.075, "mean_absolute_difference_as_percent_of_the_mean_size": 20.8, "mean_absolute_difference_in_changes_between_members_as_percent_of_their_mean_size": 5.7}, "CCSD(T) against ωB97M-V": {"on_each_member's_sign": {"agree": 3, "disagree": 0, "too_close_to_tell": 1}, "on_each_pair's_order": {"agree": 6, "disagree": 0}, "mean_difference": -0.005, "mean_absolute_difference_as_percent_of_the_mean_size": 8.3, "mean_absolute_difference_in_changes_between_members_as_percent_of_their_mean_size": 6.7}}}, {"quantity": "the threshold at 0 K of dissociative ionisation, in eV", "methods_and_checks": ["A threshold is the least energy that an electron has to bring for the parts at rest, with no barrier or resonance calculated, and a negative one means that the step gives out energy. Single points in PySCF, in a triple-zeta basis with diffuse functions (quadruple zeta for CCSD(T)), on ωB97X-D3(BJ) structures, with a shared spin–orbit shift and, unless the value is vertical, zero-point energy. A member may never have been made. Each ion has the lowest form that any start reached. Other isomers weren't searched for, and may lie lower. The check that follows covers only the members that are marked as within it. On 16 measured thresholds of dissociative ionisation (of halomethanes, three hydrides and three carbonyls), ωB97M-V is off by a mean of 0.25 eV (2.1%), which passes the limit of 3% that was set beforehand, as do its trends."], "members": [{"member": "e⁻ + SnBr → Sn⁺ + Br + 2 e⁻", "ωB97M-V": 10.32, "PBE0-D3(BJ)": 10.56, "r²SCAN-D4": 10.73, "B2GP-PLYP-D3(BJ)": 10.44, "CCSD(T)": 10.41}, {"member": "e⁻ + SnMeBr → SnMe⁺ + Br + 2 e⁻", "ωB97M-V": 10.09, "PBE0-D3(BJ)": 10.25, "r²SCAN-D4": 10.38, "B2GP-PLYP-D3(BJ)": 10.19, "CCSD(T)": 10.19}, {"member": "e⁻ + SnMe2Br → SnMe2⁺ + Br + 2 e⁻", "ωB97M-V": 10.04, "PBE0-D3(BJ)": 10.13, "r²SCAN-D4": 10.23, "B2GP-PLYP-D3(BJ)": 10.1, "CCSD(T)": 10.15}, {"member": "e⁻ + SnMe3Br → SnMe3⁺ + Br + 2 e⁻", "ωB97M-V": 9.95, "PBE0-D3(BJ)": 9.99, "r²SCAN-D4": 10.09, "B2GP-PLYP-D3(BJ)": 10.01, "CCSD(T)": 10.07}], "agreement": {"margin": 0.05, "all methods": {"on_each_member's_sign": {"agree": 4, "disagree": 0}, "on_each_pair's_order": {"agree": 5, "disagree": 0, "too_close_to_tell": 1}}, "PBE0-D3(BJ) against ωB97M-V": {"on_each_member's_sign": {"agree": 4, "disagree": 0}, "on_each_pair's_order": {"agree": 5, "disagree": 0, "too_close_to_tell": 1}, "mean_difference": 0.133, "mean_absolute_difference_as_percent_of_the_mean_size": 1.3, "mean_absolute_difference_in_changes_between_members_as_percent_of_their_mean_size": 57.8}, "r²SCAN-D4 against ωB97M-V": {"on_each_member's_sign": {"agree": 4, "disagree": 0}, "on_each_pair's_order": {"agree": 5, "disagree": 0, "too_close_to_tell": 1}, "mean_difference": 0.258, "mean_absolute_difference_as_percent_of_the_mean_size": 2.5, "mean_absolute_difference_in_changes_between_members_as_percent_of_their_mean_size": 78.4}, "B2GP-PLYP-D3(BJ) against ωB97M-V": {"on_each_member's_sign": {"agree": 4, "disagree": 0}, "on_each_pair's_order": {"agree": 5, "disagree": 0, "too_close_to_tell": 1}, "mean_difference": 0.085, "mean_absolute_difference_as_percent_of_the_mean_size": 0.8, "mean_absolute_difference_in_changes_between_members_as_percent_of_their_mean_size": 19.0}, "CCSD(T) against ωB97M-V": {"on_each_member's_sign": {"agree": 4, "disagree": 0}, "on_each_pair's_order": {"agree": 5, "disagree": 0, "too_close_to_tell": 1}, "mean_difference": 0.105, "mean_absolute_difference_as_percent_of_the_mean_size": 1.0, "mean_absolute_difference_in_changes_between_members_as_percent_of_their_mean_size": 8.6}}}, {"quantity": "the threshold at 0 K of dissociative attachment, with the electron on what remains, in eV", "methods_and_checks": ["A threshold is the least energy that an electron has to bring for the parts at rest, with no barrier or resonance calculated, and a negative one means that the step gives out energy. Single points in PySCF, in a triple-zeta basis with diffuse functions (quadruple zeta for CCSD(T)), on ωB97X-D3(BJ) structures, with a shared spin–orbit shift and, unless the value is vertical, zero-point energy. A member may never have been made. Each ion has the lowest form that any start reached. Other isomers weren't searched for, and may lie lower. Thresholds of attachment aren't checked against measurements."], "members": [{"member": "e⁻ + SnBr → Sn⁻ + Br", "ωB97M-V": 2.17, "PBE0-D3(BJ)": 2.16, "r²SCAN-D4": 2.12, "B2GP-PLYP-D3(BJ)": 2.26, "CCSD(T)": 2.04}, {"member": "e⁻ + SnMeBr → SnMe⁻ + Br", "ωB97M-V": 2.54, "PBE0-D3(BJ)": 2.53, "r²SCAN-D4": 2.47, "B2GP-PLYP-D3(BJ)": 2.63, "CCSD(T)": 2.48}, {"member": "e⁻ + SnMe2Br → SnMe2⁻ + Br", "ωB97M-V": 1.68, "PBE0-D3(BJ)": 1.78, "r²SCAN-D4": 1.79, "B2GP-PLYP-D3(BJ)": 1.73, "CCSD(T)": 1.62}, {"member": "e⁻ + SnMe3Br → SnMe3⁻ + Br", "ωB97M-V": 2.09, "PBE0-D3(BJ)": 2.23, "r²SCAN-D4": 2.18, "B2GP-PLYP-D3(BJ)": 2.15, "CCSD(T)": 2.08}], "agreement": {"margin": 0.05, "all methods": {"on_each_member's_sign": {"agree": 4, "disagree": 0}, "on_each_pair's_order": {"agree": 5, "disagree": 1}}, "PBE0-D3(BJ) against ωB97M-V": {"on_each_member's_sign": {"agree": 4, "disagree": 0}, "on_each_pair's_order": {"agree": 5, "disagree": 1}, "mean_difference": 0.055, "mean_absolute_difference_as_percent_of_the_mean_size": 3.1, "mean_absolute_difference_in_changes_between_members_as_percent_of_their_mean_size": 21.1}, "r²SCAN-D4 against ωB97M-V": {"on_each_member's_sign": {"agree": 4, "disagree": 0}, "on_each_pair's_order": {"agree": 5, "disagree": 1}, "mean_difference": 0.02, "mean_absolute_difference_as_percent_of_the_mean_size": 3.8, "mean_absolute_difference_in_changes_between_members_as_percent_of_their_mean_size": 25.6}, "B2GP-PLYP-D3(BJ) against ωB97M-V": {"on_each_member's_sign": {"agree": 4, "disagree": 0}, "on_each_pair's_order": {"agree": 6, "disagree": 0}, "mean_difference": 0.0725, "mean_absolute_difference_as_percent_of_the_mean_size": 3.4, "mean_absolute_difference_in_changes_between_members_as_percent_of_their_mean_size": 5.6}, "CCSD(T) against ωB97M-V": {"on_each_member's_sign": {"agree": 4, "disagree": 0}, "on_each_pair's_order": {"agree": 5, "disagree": 0, "too_close_to_tell": 1}, "mean_difference": -0.065, "mean_absolute_difference_as_percent_of_the_mean_size": 3.1, "mean_absolute_difference_in_changes_between_members_as_percent_of_their_mean_size": 13.5}}}]}